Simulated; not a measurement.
{"formula": "BiIrTe", "space_group": "P2_13", "property": "Raman spectrum", "method": {"name": "harmonic modes at Γ, from force constants, Born charges and Raman tensors by perturbation theory in r²SCAN, with Placzek's formula for a powder's areas at 532 nm and 300 K, off resonance", "program": "The DFT code, with our own scripts for the modes, their symmetries and their areas", "known_error": "In our tests on 40 insulators, half of 110 measured Raman lines were met within 1.4%, and nine in ten within 7%; the line of largest area was the one that is measured strongest in 8 of 10 crystals (whose spectra we took from memory), and no efficiency was set against a measured one."}, "notes": ["Strongest means of largest area. Widths aren't calculated, and a narrow line may stand taller.", "Only a few kinds of bond are examined in naming a mode's motion, so it may also stretch others.", "The vibrations are calculated without spin–orbit coupling, which can shift them with such heavy atoms.", "The remaining notes are on the crystal's structure and ground state.", "With spin–orbit coupling a gap in r²SCAN is usually too narrow, so it needn't be nearer the real one than the gap without."], "caution": "Some of these results are doubtful; see the notes after them.", "values": {"lines_allowed_by_symmetry": 14, "strongest_line_cm-1": 158, "strongest_line_percent_of_area": 77, "strongest_line_efficiency_1e-9_per_cm_per_sr": 54000, "total_efficiency_1e-9_per_cm_per_sr": 70000, "lines": [{"frequency_cm-1": 78, "symmetry": "T", "area_percent_of_strongest": 1, "kinetic_energy_and_motion": "Bi 50%, Ir 27%, Te 22%"}, {"frequency_cm-1": 79, "symmetry": "A", "area_percent_of_strongest": 8, "kinetic_energy_and_motion": "Bi 61%, Te 23%, Ir 17%"}, {"frequency_cm-1": 93, "symmetry": "E", "area_percent_of_strongest": 1, "kinetic_energy_and_motion": "Bi 53%, Ir 40%"}, {"frequency_cm-1": 114, "symmetry": "T", "area_percent_of_strongest": 1, "kinetic_energy_and_motion": "Bi 79%, Ir 18%"}, {"frequency_cm-1": 125, "symmetry": "A", "area_percent_of_strongest": 6, "kinetic_energy_and_motion": "Ir 75%, Bi 25%"}, {"frequency_cm-1": 129, "symmetry": "E", "area_percent_of_strongest": 4, "kinetic_energy_and_motion": "Te 43%, Bi 37%, Ir 20%; stretches Ir–Bi"}, {"frequency_cm-1": 131, "symmetry": "T", "area_percent_of_strongest": "<1", "kinetic_energy_and_motion": "Ir 65%, Bi 22%; stretches Ir–Bi and Ir–Te"}, {"frequency_cm-1": 137, "symmetry": "T", "area_percent_of_strongest": "<1", "kinetic_energy_and_motion": "Ir 55%, Bi 23%, Te 22%; stretches Ir–Bi"}, {"frequency_cm-1": 151, "symmetry": "T", "area_percent_of_strongest": "<1", "kinetic_energy_and_motion": "Bi 52%, Ir 36%; stretches Ir–Bi"}, {"frequency_cm-1": 158, "symmetry": "A", "area_percent_of_strongest": 100, "kinetic_energy_and_motion": "Te 77%"}, {"frequency_cm-1": 167, "symmetry": "T", "area_percent_of_strongest": "<1", "kinetic_energy_and_motion": "Te 76%, Bi 17%"}, {"frequency_cm-1": 176, "symmetry": "E", "area_percent_of_strongest": 4, "kinetic_energy_and_motion": "Te 50%, Ir 40%; stretches Ir–Te"}, {"frequency_cm-1": 181, "symmetry": "T", "area_percent_of_strongest": 3, "kinetic_energy_and_motion": "Te 78%; stretches Ir–Te"}, {"frequency_cm-1": 182, "symmetry": "T", "area_percent_of_strongest": "<1", "kinetic_energy_and_motion": "Te 51%, Ir 44%; stretches Ir–Te"}], "optical_modes_by_where_symmetry_allows_them": {"Raman": "3A + 3E", "Raman and infrared": "8T"}, "mean_electronic_permittivity": 23.36}, "structure": {"cell": {"a": 6.568}, "sites": [["Bi", "4a", 0.3688, 0.3688, 0.3688], ["Ir", "4a", 0.0067, 0.0067, 0.0067], ["Te", "4a", 0.6254, 0.6254, 0.6254]], "relaxed_in": "r²SCAN", "starting_structure": "a calculated one from the Alexandria database"}, "ground_state": {"method": "r²SCAN", "program": "dft", "energy_above_hull_meV_per_atom": 0, "magnetic_order": "none"}, "notes_on_the_results": {"notes": ["In the vibration at 158 cm⁻¹, with the largest move of an atom taken as 0.1 Å, the first-order changes of length include +0.03 Å for Ir–Te (2.68 Å long) and −0.13 Å for Bi–Te (2.92 Å long).", "With a least direct gap of only 1.00 eV in r²SCAN, the Raman strengths are rough, and in our test a gap of 1.2 eV gave ZnO the wrong strongest line. They grow fast as a gap narrows, so any error in the gap shows in them, and a laser of 2.33 eV that is near the real gap, or above it, gives other strengths, by resonance.", "Polar modes are given at their transverse frequencies, with only the Raman area that is scattered within about 15 cm⁻¹ of those. Their longitudinal and oblique waves scatter at other frequencies, up to 192 cm⁻¹, and are left out of the lines, the total and the shares.", "A separate calculation of its harmonic spectrum, by frozen waves, found no imaginary mode at its own wavevectors.", "The remaining notes are on the crystal's structure and ground state.", "Without spin–orbit coupling, a narrow gap in r²SCAN of a compound of Sb, Te, Hg or Tl can be too wide as well as too narrow."]}, "run_times": {"this_property": ["r²SCAN DFPT Γ-point phonons, permittivity and Born charges with their ground state (12 atoms, 5×5×5 k-mesh, further k-points of its own for the field's response): 58 s on 16 vCPUs (AMD EPYC).", "r²SCAN DFPT Raman tensors and χ⁽²⁾ with their ground state (12 atoms, 4×4×4 k-mesh, 7×7×7 k-mesh for the density and further k-points of its own for the field's response): 1.8 min on 16 vCPUs (AMD EPYC).", "Together these used 44 vCPU-minutes."]}}